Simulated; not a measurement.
{"formula": "Pd4BiAs3", "space_group": "Imm2", "property": "optical response and colour of a metal", "method": {"name": "r²SCAN", "program": "dft", "known_error": "In our tests on 21 metals, its reflectance near 633 nm missed the measured one by 4 percentage points in the median, but by 19 to 28 in copper, TiN and AuAl₂, and in an earlier test by 38 in VN."}, "notes": ["The spectrum is that of independent particles, without local fields or spin–orbit coupling. The free electrons' damping isn't calculated, but taken as 0.1 eV. The transitions between bands are smeared by 0.1 eV, and their lifetimes, which would smooth peaks and dips, are left out.", "A reflectance is a flat surface's at normal incidence, and the colour is that of its mirror reflection in daylight. They and ε are means over polarisations. The film is free-standing and has that mean ε, and the sunlight is AM1.5G. The sphere is far smaller than the wavelength, and a value for a range is a mean over photon energy.", "The lowest plasmon is taken as the first energy at which ε₁ rises through zero with an ε₂ under 2, or under 5 if that zero is sharp. The strongest peak of energy loss can lie far higher. Over 8 eV ε₁ often grazes zero, so the plasmon can be many eV wide, and another zero could have counted. Its energy hasn't been tested against measurement."], "values": {"unscreened_plasma_energy_of_free_electrons_eV": 3.88, "least_unscreened_plasma_energy_over_polarisations_eV": 3.17, "polarisation_of_plasmon_and_onset": "along a", "lowest_plasmon_eV": 17.12, "interband_onset_eV": null, "reflectance_percent": {"450 nm": 58, "550 nm": 61, "633 nm": 62, "650 nm": 63}, "permittivity_at_633_nm": {"ε1": -6.0, "ε2": 23}, "interband_ε2": {"0.5 eV": 80, "0.75 eV": 66, "1 eV": 58, "1.25 eV": 46, "1.5 eV": 33, "2 eV": 23, "3 eV": 14, "5 eV": 7.3}, "plasmonic_quality_−ε1/ε2_at_633_nm": 0.26, "colour_CIELAB": {"L*": 82, "a*": 0, "b*": 3, "C*": 3}, "sunlight_absorbed_by_an_opaque_piece_percent": 35, "daylight_through_a_10_nm_film_percent": 20, "width_of_hyperbolic_range_eV": 0.0, "absorption_of_a_small_sphere_in_water_um2_per_um3": {"400 to 700 nm": 15, "700 to 1350 nm": 3.6}, "mean_interband_ε2_from_800_to_2500_nm": 56}, "structure": {"cell": {"a": 3.881, "b": 12.026, "c": 6.332}, "sites": [["Pd", "4d", 0, 0.1241, 0], ["Pd", "4d", 0, 0.3481, 0.1222], ["Bi", "2a", 0, 0, 0.419], ["As", "2b", 0, 0.5, 0.3807], ["As", "4d", 0, 0.2874, 0.7352]], "relaxed_in": "r²SCAN", "starting_structure": "a calculated one, made by putting other elements into a structure from the Materials Project or the Crystallography Open Database and relaxing it with the learned potential PET-OMat"}, "ground_state": {"method": "r²SCAN", "program": "dft", "energy_above_hull_meV_per_atom": 36, "magnetic_order": "none"}, "notes_on_the_results": {"notes": ["The free electrons' plasma energy is 3.88 eV (4.9 along a, 3.2 along b and 3.3 along c). The plasmon is given for light polarised along a, where the crystal conducts best. That polarisation's ε₁ first rises through zero at 8.65 eV, but with an ε₂ of 2.8 that is too damped to count as a plasmon. With such a loss a zero counts only if its width is under a fifth of its energy, and this one's width is 3.53 eV. The lowest zero that is sharp, or has little loss, is the plasmon at 17.12 eV.", "For light polarised along a, the ε₂ of the transitions between bands is already over 1 at 0.3 eV, the lowest energy that is looked at, so no onset is given. A clear window, in which it stays under 1 just above the plasmon, is looked for only where the plasmon lies under 5 eV.", "At 633 nm, depending on the polarisation, it reflects 67% along a, 60% along b and 59% along c, a contrast of 8 points.", "The absorption of a small sphere of it in water has no strong, clear peak between 0.5 and 5 eV, but rises to 70 μm² per μm³ by 5 eV. The sphere's plasmon needs ε₁ near −3.5 and a small ε₂.", "From 0.3 eV, the lowest energy that is looked at, to 1.17 eV, ε₁ is negative for one polarisation and positive for another. But to count as hyperbolic it has to be larger in size than ε₂ in both, and no such range is 0.05 eV wide. Within that stretch it comes nearest at 0.93 eV, where ε is −15 + 64i along a, 5.3 + 59i along b and 12 + 52i along c."]}, "run_times": {"this_property": ["r²SCAN single point with independent-particle optics (8 atoms, 432 k-points, 131 bands, k·p interpolation between the k-points): 2.7 min on 4 vCPUs (AMD EPYC)."]}}